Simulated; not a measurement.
{"material": "amorphous SiO₂/largely crystalline HfO₂ with an oxide layer of 75% Ga and 25% Y", "family": "dipole layers between amorphous silica and largely crystalline hafnia", "design": {"dopant": "Ga", "codopant": "Y", "share": 25}, "added_cations_1e14_per_cm2": {"Ga": 5.44, "Y": 1.81}, "method": "Learned potentials made this structure. NEP89 quenched the two films, and PET-MAD relaxed them, and then, with every mass set to 25 u, melted the middle of the stack at 5000 K, held it at 3200 K for 4.5 ps, cooled it to 1400 K in 9 ps and then to 100 K, and relaxed it. r²SCAN at 500 eV (PAW, Γ point, dipole correction) then relaxed it for up to 12 steps, towards 0.12 eV/Å. Atoms tagged 0 stayed where the potentials put them, and those tagged 2 moved as one body. The undoped stacks' and crystalline oxides' values were calculated beforehand in the DFT code, with the same PAW files. A threshold shift is the vacuum step of a blank, which is the same stack with a layer of HfO₂, less this stack's.", "check_against_measurements": "This method missed its check: for six elements, differences between mean shifts were 0.32 V off, where 0.25 was allowed and predicting no change gives 0.44. That supports a large change's direction, and not its size. The other quantities are unchecked. No measured shift was compared for Ga. Measured with Y alone, in other stacks: −0.14 V for 0.1 nm of its oxide, and −0.22 V for 0.7 nm (Zheng et al., IEEE Transactions on Electron Devices, 2022).", "limits": "There is no silicon channel, gate metal or fixed charge, and the layer was put at the interface by hand. The potentials have no explicit long-range electrostatics. PET-MAD's energies favour large dipoles more than r²SCAN's do, so it probably exaggerates differences between layers. The slab's free faces can set its gap. The melt's height is fixed by an assumed volume for each oxide, which the added thickness mostly repeats.", "note": "This is one small glass. Its step scatters from glass to glass by 0.6 to 1.2 V, depending on the layer, so only the mean of many is a prediction. A state's shares are as the DFT code divides it among the atoms, and another division would give other shares.", "zero_of_the_shifts": "The blank only adds HfO₂ to HfO₂, which should shift nothing, yet its vacuum step lies 0.26 ± 0.05 V from that of the stack with no layer, for an unknown cause. So the zero of these shifts is unsure by about that much, and those from the blank were mostly more negative than the measured ones. This layer's mean shift is negative from the blank and positive from the stack with no layer, so the calculation doesn't show which way it moves a threshold.", "threshold_shift_of_all_cells_V": {"mean": -0.03, "standard_error": 0.063, "cells": 128, "mean_from_the_stack_with_no_layer": 0.234}, "r2SCAN": {"vacuum_step_hafnia_less_silica_eV": -0.885, "slab_gap_eV": 3.771, "highest_filled_state_shares": {"O": 0.96, "Si": 0.0, "Hf": 0.04, "Ga": 0.0, "Y": 0.0}, "lowest_empty_state_shares": {"O": 0.57, "Si": 0.02, "Hf": 0.16, "Ga": 0.23, "Y": 0.01}, "threshold_shift_V": -0.708, "largest_force_left_eV_per_angstrom": 0.045, "dopants": {"Ga": {"effective_coordination_number": 4.26, "oxygen_bond_angstrom": 1.892, "share_of_its_oxygens_on_Si": 0.25, "share_of_its_oxygens_on_Hf": 0.8}, "Y": {"effective_coordination_number": 4.73, "oxygen_bond_angstrom": 2.242, "share_of_its_oxygens_on_Si": 0.7, "share_of_its_oxygens_on_Hf": 0.3}}, "Si_O_Si_bridges": 41, "oxygens_on_one_Si": 14, "O_O_bonds": 0}, "structure_from_the_learned_potentials": {"cell_angstrom": [10.5, 10.5, 29.0], "elements": "O O O Si O O Si O O Si Si Si O O Si Si O Si O Si O Si Si Si O O Si O Si O O O Si Si O O Si O O Si O O Si O O O O O O O O O O Si O Si Si O O Si O O O O O O O O Si O O O O O O O Hf Hf Hf Hf Hf Hf O Hf O Hf O O O O Hf O Hf O O O Hf O O Hf O O O O O O Hf Hf O O O O Hf Hf O O O O O O O O O O Hf O O O O O Hf Hf Hf Hf O Hf O Hf O O O O O Hf O Ga Ga Y Ga O Y Ga O O O O Ga O Ga O O O O O", "tags": "10010000100000111011110111110010001010000100001011110011000110000111010121122221211111121222112222112211111121212121211121222121221122221212122111111111111111111111", "positions_angstrom": [[5.599, 9.28, 12.816], [1.394, 6.51, 7.714], [8.62, 4.161, 5.456], [0.724, 6.735, 11.408], [8.257, 10.079, 8.996], [5.277, 7.773, 5.928], [3.845, 8.242, 6.496], [9.301, 0.424, 6.895], [5.196, 8.377, 10.388], [4.896, 7.31, 9.207], [1.675, 0.043, 9.082], [8.517, 4.153, 8.584], [9.757, 8.275, 7.628], [2.667, 0.768, 8.045], [8.357, 10.07, 10.631], [4.015, 2.656, 11.67], [5.34, 1.871, 12.32], [6.628, 7.547, 6.782], [4.189, 6.06, 9.969], [2.16, 1.465, 13.799], [0.938, 0.57, 13.179], [6.185, 8.227, 11.697], [4.367, 3.67, 6.499], [2.432, 7.206, 13.664], [9.867, 10.143, 11.218], [8.527, 4.74, 10.054], [6.796, 2.207, 11.497], [9.998, 6.141, 12.317], [2.022, 5.938, 6.331], [6.277, 7.185, 8.349], [7.67, 8.75, 11.237], [3.202, 4.806, 6.365], [3.911, 0.792, 7.034], [8.727, 9.536, 7.546], [3.932, 2.212, 10.133], [3.847, 7.892, 8.1], [8.624, 3.826, 15.807], [3.892, 2.138, 6.076], [4.679, 3.568, 8.088], [0.535, 7.675, 8.434], [0.061, 2.708, 6.625], [7.428, 3.366, 12.389], [7.195, 4.681, 6.127], [7.486, 8.92, 6.714], [1.434, 8.998, 8.678], [0.747, 5.16, 5.614], [9.27, 4.753, 14.623], [3.81, 9.864, 6.253], [0.185, 7.207, 9.971], [1.612, 2.687, 14.753], [5.053, 6.636, 15.244], [2.75, 2.247, 12.511], [7.202, 4.192, 7.665], [10.064, 4.243, 6.276], [6.292, 6.697, 12.142], [3.5, 5.688, 11.378], [5.148, 2.332, 9.017], [7.341, 6.294, 6.065], [0.371, 0.977, 8.881], [0.526, 0.747, 11.561], [1.848, 0.236, 10.692], [2.702, 7.331, 5.742], [9.688, 4.899, 7.727], [8.979, 2.593, 8.701], [5.714, 4.137, 5.649], [1.881, 5.57, 11.156], [4.218, 4.282, 11.853], [6.393, 2.673, 9.98], [9.943, 1.676, 7.749], [1.4, 7.769, 12.484], [5.21, 1.019, 8.03], [4.666, 4.336, 17.607], [10.01, 0.725, 23.544], [9.534, 7.208, 18.736], [7.005, 3.872, 15.581], [1.261, 3.118, 21.528], [3.013, 4.535, 22.009], [1.26, 1.872, 23.116], [8.266, 7.117, 23.119], [5.968, 5.636, 18.561], [6.513, 4.536, 22.008], [8.489, 3.21, 19.318], [4.272, 3.917, 14.774], [4.878, 8.535, 19.417], [7.514, 1.734, 18.501], [9.558, 6.764, 14.286], [10.07, 4.431, 19.906], [8.272, 8.366, 21.536], [5.29, 9.508, 15.646], [1.262, 5.646, 21.728], [10.013, 9.781, 22.022], [1.264, 8.367, 21.535], [6.441, 7.722, 15.944], [6.912, 4.318, 19.722], [10.016, 8.413, 23.498], [3.012, 8.415, 23.492], [8.262, 1.87, 23.114], [3.01, 3.168, 23.484], [6.639, 8.649, 17.841], [6.492, 0.272, 17.622], [10.011, 3.166, 23.489], [4.761, 0.397, 21.725], [9.993, 9.432, 19.853], [7.474, 0.612, 14.033], [6.55, 9.821, 19.905], [7.665, 7.063, 14.5], [1.135, 8.332, 19.313], [3.305, 10.225, 16.526], [4.764, 5.65, 21.721], [0.007, 2.254, 11.458], [6.51, 3.166, 23.48], [8.13, 10.205, 16.572], [3.01, 9.783, 22.018], [5.557, 0.254, 14.09], [3.017, 5.972, 23.537], [1.783, 9.033, 17.412], [8.264, 0.393, 21.729], [7.074, 6.232, 17.145], [0.165, 2.282, 18.613], [2.929, 9.104, 19.894], [3.012, 0.727, 23.54], [9.36, 2.337, 15.736], [1.26, 0.395, 21.731], [4.759, 3.123, 21.525], [6.511, 9.784, 22.017], [10.463, 6.909, 16.105], [6.514, 5.973, 23.536], [3.698, 6.668, 12.706], [8.268, 3.118, 21.527], [8.264, 5.646, 21.725], [9.138, 0.269, 15.061], [0.918, 2.137, 16.74], [4.76, 1.873, 23.11], [4.765, 7.119, 23.115], [10.012, 5.971, 23.541], [10.013, 4.533, 22.013], [4.533, 10.098, 18.081], [1.264, 7.118, 23.12], [5.536, 1.473, 16.196], [6.515, 8.415, 23.489], [1.429, 6.409, 18.513], [4.763, 8.372, 21.533], [6.509, 0.726, 23.538], [8.09, 8.345, 19.444], [1.806, 5.815, 14.262], [2.519, 4.355, 15.124], [2.949, 5.257, 18.192], [9.399, 4.017, 11.805], [1.138, 3.407, 19.685], [3.375, 0.616, 14.494], [5.884, 5.37, 13.754], [5.289, 3.294, 16.213], [4.209, 6.752, 18.578], [2.731, 4.265, 19.745], [0.595, 0.298, 15.917], [2.69, 1.446, 17.154], [10.283, 5.908, 17.69], [7.599, 0.86, 11.25], [0.812, 8.668, 15.829], [6.516, 7.116, 19.873], [2.437, 8.352, 14.829], [9.131, 4.364, 17.343], [9.876, 8.855, 14.588], [1.841, 4.262, 16.872]]}, "structure_after_r2SCAN": {"cell_angstrom": [10.5, 10.5, 29.0], "elements": "O O O Si O O Si O O Si Si Si O O Si Si O Si O Si O Si Si Si O O Si O Si O O O Si Si O O Si O O Si O O Si O O O O O O O O O O Si O Si Si O O Si O O O O O O O O Si O O O O O O O Hf Hf Hf Hf Hf Hf O Hf O Hf O O O O Hf O Hf O O O Hf O O Hf O O O O O O Hf Hf O O O O Hf Hf O O O O O O O O O O Hf O O O O O Hf Hf Hf Hf O Hf O Hf O O O O O Hf O Ga Ga Y Ga O Y Ga O O O O Ga O Ga O O O O O", "tags": "10010000100000111011110111110010001010000100001011110011000110000111010121122221211111121222112222112211111121212121211121222121221122221212122111111111111111111111", "positions_angstrom": [[5.651, 9.072, 12.814], [1.394, 6.51, 7.714], [8.62, 4.161, 5.456], [0.775, 6.596, 11.336], [8.257, 10.079, 8.996], [5.277, 7.773, 5.928], [3.845, 8.242, 6.496], [9.301, 0.424, 6.895], [5.172, 8.347, 10.401], [4.896, 7.31, 9.207], [1.675, 0.043, 9.082], [8.517, 4.153, 8.584], [9.757, 8.275, 7.628], [2.667, 0.768, 8.045], [8.349, 9.988, 10.618], [4.01, 2.54, 11.631], [5.324, 1.727, 12.264], [6.628, 7.547, 6.782], [4.242, 5.991, 9.891], [2.207, 1.255, 13.708], [0.961, 0.368, 13.136], [6.213, 8.08, 11.653], [4.367, 3.67, 6.499], [2.51, 7.004, 13.588], [9.862, 10.023, 11.197], [8.518, 4.698, 10.068], [6.77, 2.108, 11.477], [10.058, 5.961, 12.214], [2.022, 5.938, 6.331], [6.277, 7.185, 8.349], [7.676, 8.649, 11.185], [3.202, 4.806, 6.365], [3.911, 0.792, 7.034], [8.727, 9.536, 7.546], [3.916, 2.147, 10.088], [3.847, 7.892, 8.1], [8.708, 3.533, 15.603], [3.892, 2.138, 6.076], [4.679, 3.568, 8.088], [0.535, 7.675, 8.434], [0.061, 2.708, 6.625], [7.358, 3.29, 12.373], [7.195, 4.681, 6.127], [7.486, 8.92, 6.714], [1.434, 8.998, 8.678], [0.747, 5.16, 5.614], [9.329, 4.473, 14.405], [3.81, 9.864, 6.253], [0.204, 7.166, 9.952], [1.658, 2.451, 14.676], [5.08, 6.351, 15.07], [2.74, 2.103, 12.442], [7.202, 4.192, 7.665], [10.064, 4.243, 6.276], [6.322, 6.526, 11.993], [3.542, 5.579, 11.277], [5.148, 2.332, 9.017], [7.341, 6.294, 6.065], [0.371, 0.977, 8.881], [0.515, 0.619, 11.551], [1.851, 0.176, 10.685], [2.702, 7.331, 5.742], [9.688, 4.899, 7.727], [8.979, 2.593, 8.701], [5.714, 4.137, 5.649], [1.929, 5.451, 11.028], [4.236, 4.164, 11.779], [6.393, 2.631, 9.976], [9.943, 1.676, 7.749], [1.438, 7.586, 12.452], [5.21, 1.019, 8.03], [4.747, 4.044, 17.42], [10.129, 0.369, 23.318], [9.632, 6.864, 18.539], [7.092, 3.568, 15.415], [1.38, 2.762, 21.302], [3.132, 4.18, 21.783], [1.38, 1.517, 22.89], [8.385, 6.762, 22.893], [6.088, 5.314, 18.365], [6.632, 4.181, 21.782], [8.61, 2.858, 19.128], [4.34, 3.627, 14.61], [4.974, 8.203, 19.208], [7.642, 1.411, 18.28], [9.61, 6.531, 14.165], [10.195, 4.118, 19.673], [8.391, 8.011, 21.31], [5.338, 9.244, 15.522], [1.381, 5.29, 21.502], [10.132, 9.426, 21.796], [1.383, 8.011, 21.31], [6.471, 7.43, 15.759], [7.035, 3.98, 19.494], [10.135, 8.058, 23.272], [3.131, 8.06, 23.266], [8.381, 1.515, 22.888], [3.129, 2.812, 23.258], [6.68, 8.324, 17.649], [6.556, -0.049, 17.473], [10.13, 2.811, 23.263], [4.88, 0.041, 21.499], [10.084, 9.105, 19.637], [7.509, 0.444, 13.897], [6.669, 9.515, 19.675], [7.706, 6.77, 14.326], [1.232, 8.003, 19.133], [3.362, 9.907, 16.387], [4.883, 5.294, 21.495], [-0.015, 2.119, 11.5], [6.628, 2.811, 23.254], [8.155, 9.872, 16.368], [3.129, 9.428, 21.792], [5.595, 0.078, 14.037], [3.136, 5.617, 23.311], [1.849, 8.741, 17.27], [8.383, 0.038, 21.504], [7.15, 5.923, 16.927], [0.231, 1.933, 18.473], [3.038, 8.765, 19.693], [3.13, 0.371, 23.314], [9.43, 2.041, 15.526], [1.379, 0.039, 21.505], [4.878, 2.768, 21.299], [6.63, 9.429, 21.791], [10.548, 6.645, 15.957], [6.632, 5.618, 23.31], [3.755, 6.558, 12.583], [8.387, 2.762, 21.302], [8.383, 5.291, 21.499], [9.161, 0.002, 14.882], [0.95, 1.821, 16.601], [4.879, 1.517, 22.884], [4.884, 6.764, 22.889], [10.132, 5.616, 23.315], [10.132, 4.177, 21.787], [4.592, 9.806, 17.928], [1.383, 6.763, 22.894], [5.602, 1.192, 16.048], [6.634, 8.06, 23.263], [1.552, 6.11, 18.353], [4.882, 8.016, 21.307], [6.628, 0.371, 23.312], [8.203, 8.016, 19.226], [1.938, 5.579, 14.149], [2.606, 4.103, 15.018], [3.063, 4.964, 18.026], [9.372, 3.874, 11.811], [1.259, 3.084, 19.472], [3.42, 0.39, 14.364], [5.957, 5.109, 13.555], [5.382, 3.015, 16.034], [4.322, 6.44, 18.372], [2.855, 3.929, 19.548], [0.595, -0.012, 15.811], [2.716, 1.13, 16.999], [10.426, 5.567, 17.514], [7.607, 0.79, 11.224], [0.837, 8.439, 15.704], [6.629, 6.789, 19.66], [2.503, 8.148, 14.752], [9.26, 4.05, 17.116], [9.91, 8.589, 14.431], [1.892, 3.998, 16.754]]}, "run_times": ["melt and quench of 2 cells with the learned potential PET-MAD, 64 runs (164 atoms): 2,656 to 9,174 s each on 4 vCPUs (AMD EPYC, Intel Xeon).", "r²SCAN relaxation, 128 runs (164 atoms): 116 to 869 s each on 16 vCPUs (AMD EPYC, Intel Xeon).", "HSE06 single point, 4 runs (164 atoms): 796 to 1,583 s each on 16 vCPUs (Intel Xeon)."]}